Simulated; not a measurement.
{"formula": "GaSb", "space_group": "F-43m", "property": "the gap and the moments in a hybrid functional", "method": {"name": "a hybrid functional, starting from the crystal as relaxed in r²SCAN+rVV10", "program": "dft", "settings": {"hybrid": "B3LYP"}, "run_in": "B3LYP", "as_run": ["The DFT code calculated the crystal as relaxed in r²SCAN+rVV10, with no atom moved, in B3LYP, which has 20% exact exchange at every range, with parameters fitted to molecules."], "in_general": "Bands and any moments are made self-consistent in the hybrid from the ground state's magnetic order, with atoms held and without spin–orbit coupling. The less a crystal screens, the more exact exchange it needs. In our tests against 125 nonmagnetic solids' measured gaps, HSE06 was mostly nearer where PBE0 gave under 5 eV, which averaged 0.5 too wide. PBE0 was nearer above. Beyond 6.5 eV both fell short. The DFT code gives the levels and the moments, and our own scripts find the band edges among them."}, "notes": ["The DFT code calculated the crystal as relaxed in r²SCAN+rVV10, with no atom moved, in B3LYP, which has 20% exact exchange at every range, with parameters fitted to molecules."], "structure": {"cell": {"a": 6.104}, "sites": [["Ga", "4a", 0, 0, 0], ["Sb", "4c", 0.25, 0.25, 0.25]], "relaxed_in": "r²SCAN+rVV10", "starting_structure": "a calculated one from the Materials Project"}, "values": {"band_gap_by_B3LYP_in_eV": 0.91}, "notes_on_the_results": {"notes": ["Band gap (B3LYP): 0.91 eV, direct, at Γ. r²SCAN+rVV10's own gap is 0.51 eV, and direct."]}, "run_times": {"this_calculation": ["B3LYP single point (2 atoms, 7×7×7 k-mesh): 24 s on 16 vCPUs (Intel Xeon).", "B3LYP single point with band energies (2 atoms, 7×7×7 k-mesh, bands at 3 k-points): 12 s on 16 vCPUs (Intel Xeon).", "Together these used 9.6 vCPU-minutes."]}}